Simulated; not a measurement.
{"formula": "Ca4PdZn3", "space_group": "Pmm2", "property": "orbital make-up of the electronic states", "method": {"name": "r²SCAN, with Löwdin's projections of the states", "program": "our DFT code", "known_error": "In our tests on 61 crystals, our DFT code and VASP agreed within 0.05 eV on a centre and 1 point on a share nine times in ten, but another choice of orbitals often changes a share by 10 to 60% of itself, and typically moves a centre by 0.1 eV, or by 0.3 for an early metal's d and 0.7 for a metal's p."}, "notes": ["Our DFT code projects the states on free atoms' orbitals, made orthogonal by Löwdin's method, and our own script averages over energy, so counts and shares are approximate.", "A shell's centre is the mean energy of the middle 80% of its filled states, over all its element's atoms, and its marks are the means around their 10% and 90% points. Its count includes its share of the bonds, so a formally empty shell has one too.", "In our tests against measurement (in arXiv:1505.05245 and arXiv:2007.11150), r²SCAN put the d states of Zn and Cd 1.6 to 3.2 eV too high.", "Energies are from the Fermi level, and states are counted down to −12 eV, or −17 for Zn 3d. A shell may have gaps between its marks, so its centre is a mean and needn't be a level. Weight in a distant band can pull a mark far out, and the centre too.", "Densities of states are of both spins, and are converged to about 5%, except beside narrow peaks and in dips. Those at the Fermi level are averaged over about 0.1 eV, so beside a steep edge they take in its tail.", "The empty d shell of Ca is projected on for the shares, and not for the counts.", "The d shell of Ca is wide enough to take in part of the neighbours' states, so its weight at the Fermi level can be too high."], "caution": "Some of these results are doubtful; see the notes after them.", "structure": {"cell": {"a": 4.177, "b": 4.375, "c": 11.137}, "sites": [["Ca", "1a", 0, 0, 0], ["Ca", "1b", 0, 0.5, 0.2988], ["Ca", "1c", 0.5, 0, 0.5171], ["Ca", "1d", 0.5, 0.5, 0.7939], ["Pd", "1a", 0, 0, 0.715], ["Zn", "1b", 0, 0.5, 0.5922], ["Zn", "1c", 0.5, 0, 0.2144], ["Zn", "1d", 0.5, 0.5, 0.0892]], "relaxed_in": "r²SCAN", "starting_structure": "a calculated one from the Alexandria database"}, "values": {"filled_shells": {"Pd 4d": {"electrons_per_atom": 9.7, "centre_eV": -3.03, "lower_mark_eV": -3.5, "upper_mark_eV": -2.4}, "Zn 3d": {"electrons_per_atom": 10.0, "centre_eV": -7.37, "lower_mark_eV": -7.6, "upper_mark_eV": -7.1}}, "states_at_the_fermi_level_per_eV_per_atom": 0.66, "mean_states_per_eV_per_atom_in_ranges_from_the_fermi_level": {"−1.5 to 0 eV": 0.46, "−0.3 to 0 eV": 0.61, "0 to 0.3 eV": 0.64, "0 to 1.5 eV": 0.76}, "shares_at_the_fermi_level_percent": {"Ca 3d": 47, "Pd 4d": 2, "the rest": 51}, "states_at_the_fermi_level_per_eV_per_atom_of_its_element": {"Ca 3d": 0.62, "Pd 4d": 0.11, "Zn 3d": 0.006}}, "ground_state": {"method": "r²SCAN", "program": "our DFT code", "energy_above_hull_meV_per_atom": 6, "magnetic_order": "none"}, "notes_on_the_results": {"notes": ["Within 1.5 eV of the Fermi level the density of states, per eV and atom and averaged over about 0.1 eV, is highest (0.98) at +1.40 eV. Within 1.5 eV of the Fermi level it is lowest (0.22) at the lower end of that range.", "The rest of the states lies in shells that aren't named, such as most elements' outer s, or in no orbital, as between the atoms. At the Fermi level it is so large that the named shells are a poor description. Most metals' empty p shells aren't projected on, so their neighbours' counts and shares take in part of that weight."]}, "run_times": {"this_property": ["Our DFT code, r²SCAN single point with density of states, 2 runs (8 atoms, 288 k-points, 1,440-point k-mesh for the density of states): 26 to 37 s each on 16 vCPUs (AMD EPYC).", "Of these, the runs added for the analysis of the shells (methods run: r²SCAN) used 9.9 vCPU-minutes.", "Of these, the runs added for the analysis of the Fermi level (methods run: r²SCAN) used 6.9 vCPU-minutes.", "A calculation may also rest on runs that weren't added for it."]}}